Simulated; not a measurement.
{"formula": "LaCeBe26", "space_group": "F432", "property": "relaxed structure and formation energy", "method": {"name": "r²SCAN", "program": "dft", "known_error": "On alloys and other crystals with few anions or none in our tests, it missed measured formation enthalpies by 0.05 eV per atom and volumes by 1.5% on average. Its competing phases and elements may have used any of our builds. Put on one zero, their energies agreed within 0.13 meV per atom in nine of ten, but about one magnetic run in fifty ended in another state."}, "notes": ["A learned potential took the relaxation's first steps, and DFT finished it. No distortion of lower symmetry was looked for, except any that an order of spins or orbitals brings, so the crystal may be unstable against one.", "The hull is built from a list of measured and predicted phases of these elements, in the same method. Most of those were relaxed by a learned potential and then loosely by DFT, which in a few left the potential's cell as it was.", "The states at the Fermi level are averaged over about 0.1 eV.", "A label such as Be1 counts that element's sites, in the structure's order.", "The formation energy is relative to double hcp La, fcc Ce and hcp Be.", "Our list of phases has no other structure of this formula, so none was compared.", "The relaxed crystal is itself among the listed phases, one from the Materials Project.", "r²SCAN leaves the 4f electron of trivalent Ce at the Fermi level, which can make an insulator a metal. A partly filled 4f shell has several states in r²SCAN, and a calculation can end in one that is up to 0.1 eV per atom above the lowest.", "r²SCAN can give a metal moments that are too large, or that the real one lacks, and can choose the wrong order.", "The moment on Ce is the spin alone, without the orbital moment, which opposes the spin and is usually larger."], "caution": "Some of these results are doubtful; see the notes after them.", "structure": {"cell": {"a": 10.357}, "sites": [["La", "4a", 0, 0, 0], ["Ce", "4b", 0.5, 0.5, 0.5], ["Be", "8c", 0.25, 0.25, 0.25], ["Be", "96j", 0.0747, 0.1377, 0.7488]], "relaxed_in": "r²SCAN", "before_relaxation": {"source": "a calculated one from the Materials Project", "space_group": "F432", "cell": {"a": 10.327}, "sites": [["La", "4a", 0, 0, 0], ["Ce", "4b", 0.5, 0.5, 0.5], ["Be", "8c", 0.25, 0.25, 0.25], ["Be", "96j", 0.0748, 0.1372, 0.7481]]}}, "values": {"formation_energy_eV_per_atom": -0.149, "energy_above_hull_meV_per_atom": 0, "cohesive_energy_eV_per_atom": 3.96, "band_gap_eV": 0.0, "states_at_fermi_level_per_eV_per_atom": 0.28, "unenhanced_sommerfeld_coefficient_mJ_per_K2_per_mol_of_atoms": 0.65, "density_g_per_cm3": 3.07, "volume_Å3_per_atom": 9.92, "magnetic_order": "antiferromagnetic", "kind_of_order_is_decided_in_this_method": false, "net_moment_μB_per_formula_unit": 0.0, "dimensions_of_bonding": 3, "is_polar": false, "nearest_neighbours_Å": {"Be–Be": 2.16, "Ce–Be": 3.04, "La–Be": 3.07}, "neighbours": {"La": "24 Be at 3.07 Å", "Ce": "24 Be at 3.04 Å", "Be1": "12 Be at 2.16 Å [icosahedron]", "Be2": "10 Be at 2.16 to 2.33 Å, 1 Ce at 3.04 Å and 1 La at 3.07 Å"}, "lowest_mixture_of_other_formulas": [{"formula": "CeBe13", "space_group": "Fm-3c", "share_of_atoms": 0.5, "formation_energy_eV_per_atom": -0.156, "structure_is_from": "the Materials Project"}, {"formula": "LaBe13", "space_group": "Fm-3c", "share_of_atoms": 0.5, "formation_energy_eV_per_atom": -0.141, "structure_is_from": "the Materials Project"}], "energy_above_that_mixture_meV_per_atom": 0}, "notes_on_the_results": {"notes": ["The magnetic order is undecided, since the states that were compared may fill their orbitals differently."]}, "run_times": {"relaxation_and_ground_state": ["The learned potential PET-MAD, first guess at the structure, which DFT may not use (28 atoms): 16 s on 4 vCPUs (Intel Xeon).", "r²SCAN single point, 2 runs (28 atoms, spin-polarised): 48 s (4×4×4 k-mesh) and 56 s (5×5×5 k-mesh, light settings) on 4 vCPUs (Intel Xeon).", "r²SCAN single point, 3 runs (spin-polarised): from 32 s (28 atoms, 7×7×7 k-mesh) to 97 s (56 atoms, 64 k-points, light settings) on 16 vCPUs (Intel Xeon), summing to 2.8 min.", "r²SCAN relaxation, 2 runs (spin-polarised): 2.2 min (28 atoms, 5×5×5 k-mesh, 4 steps) and 3.0 min (56 atoms, 72 k-points, 5 steps) on 16 vCPUs (Intel Xeon).", "r²SCAN single point, 3 runs (28 atoms, light settings): from 9 s (5×5×5 k-mesh) to 23 s (128 k-points, spin-polarised) on 4 vCPUs (Intel Xeon), summing to 52 s.", "r²SCAN single point, 2 runs (56 atoms, spin-polarised): 20 s (64 k-points, light settings) and 54 s (216 k-points) on 16 vCPUs (Intel Xeon).", "r²SCAN relaxation (56 atoms, 216 k-points, spin-polarised, 4 steps): 69 s on 16 vCPUs (Intel Xeon).", "r²SCAN single point with band energies (56 atoms, 216 k-points, bands at 66 k-points, spin-polarised): 1.7 min on 16 vCPUs (Intel Xeon).", "Together these used 3.4 vCPU-hours."]}}